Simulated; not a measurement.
{"material": "amorphous Mg₀.₆Al₀.₄O₁.₂ on monolayer MoS₂", "family": "amorphous insulators on monolayer channels", "design": {"channel": "MoS2", "host": "Mg", "guest": "Al", "share": 0.4, "nitrogen": 0}, "what": "one cell of amorphous Mg₀.₆Al₀.₄O₁.₂", "formula": "Al24Mg36O72", "method": "Quenched from the melt with the learned potential PET-MAD, which also gave the vibrations, and relaxed with its cell in r²SCAN (our DFT code). The gap with vibrations is from one snapshot, so its difference from the gap at rest is noisy. A gap is at Γ. It passes over one filled level for every 20 anions, and up to as many empty ones that are spread over fewer than ten atoms. The optical permittivity is from r²SCAN in VASP.", "check_against_measurements": {"summary": "This method failed its check, against 20 barriers for holes by photoemission on MoS₂ and WS₂ of one or more layers. A change of insulator was 1.31 eV off (root mean square), where 0.5 was allowed and predicting no change gives 1.28. The values were 1.0 eV off, and the worst, one each of TiO₂ and ZnO, 2.5 eV. Three changes of channel on silica were 0.95 eV off, against 0.57. Six conduction edges by internal photoemission were from 0.4 eV too low to 1.4 eV too high. These figures are from before hydrogen was tethered to the anions in the melt. The channel's gap, which the barrier for electrons subtracts, is unchecked, as are the density, the permittivity and the bonds.", "properties": {}}, "caveats": ["By our own rule, a cell is partly crystallised if its cations' strongest Bragg peak is over half a perfect crystal's. Glassy ones have 0.15 to 0.4 of it, and some lie between.", "The hybrid's gaps of these glasses can miss those of real films by about 2 eV either way. Silica's is 9.9 eV against a measured 8.9 (Afanas'ev and Stesmans, 2000)."], "quench_ps": 14.1, "partly_crystallised": false, "density_g_cm3": 2.781, "optical_permittivity_zz": 2.672, "gap_ev": {"r2scan": 3.809, "hse06": 4.849, "dielectric_dependent_pbe0": 6.778, "dielectric_dependent_pbe0_with_vibrations": 6.581}, "cations": {"Al": {"anions_around": 4.167, "median_bond_angstrom": 1.767}, "Mg": {"anions_around": 4.528, "median_bond_angstrom": 2.025}}, "largest_force_left_ev_angstrom": 0.035, "structure_from_learned_potential": {"lattice_angstrom": [[11.654, 0.0, 0.0], [0.0, 11.654, 0.0], [0.0, 0.0, 11.654]], "sites_fractional": [["Mg", 0.5933, 0.4204, 0.7384], ["O", 0.7028, 0.8757, 0.0328], ["Mg", 0.6279, 0.9818, 0.6485], ["Mg", 0.5738, 0.3557, 0.9702], ["O", 0.0079, 0.1753, 0.9642], ["O", 0.7189, 0.1356, 0.6482], ["Al", 0.0464, 0.7932, 0.8687], ["O", 0.0099, 0.3995, 0.3514], ["O", 0.2332, 0.5152, 0.3356], ["O", 0.6446, 0.7622, 0.2616], ["Mg", 0.517, 0.414, 0.5049], ["Mg", 0.3061, 0.5001, 0.6169], ["Al", 0.151, 0.1966, 0.9249], ["O", 0.5737, 0.9809, 0.2742], ["O", 0.0547, 0.1992, 0.2292], ["O", 0.1624, 0.1959, 0.7757], ["Mg", 0.207, 0.1278, 0.276], ["Al", 0.3447, 0.7551, 0.031], ["O", 0.5935, 0.5317, 0.6036], ["O", 0.2451, 0.9141, 0.6319], ["Mg", 0.0425, 0.3637, 0.1812], ["Mg", 0.3737, 0.5472, 0.8502], ["Mg", 0.5265, 0.4726, 0.1798], ["O", 0.7831, 0.0762, 0.8721], ["Mg", 0.9489, 0.3377, 0.9105], ["Mg", 0.2572, 0.4718, 0.0744], ["Al", 0.245, 0.9483, 0.9642], ["O", 0.8169, 0.5487, 0.2484], ["O", 0.4412, 0.6149, 0.2502], ["O", 0.7653, 0.9038, 0.5937], ["Mg", 0.5051, 0.0737, 0.1557], ["Mg", 0.1188, 0.6064, 0.2662], ["O", 0.0609, 0.9682, 0.1577], ["O", 0.2192, 0.9654, 0.3353], ["Mg", 0.9204, 0.8999, 0.6473], ["O", 0.6438, 0.2618, 0.8423], ["O", 0.5611, 0.2092, 0.2488], ["O", 0.5416, 0.4972, 0.8814], ["O", 0.5502, 0.7378, 0.8889], ["Mg", 0.0051, 0.6581, 0.567], ["O", 0.7418, 0.1265, 0.3824], ["O", 0.7622, 0.4515, 0.7179], ["O", 0.8101, 0.4693, 0.4868], ["O", 0.1211, 0.6923, 0.7896], ["O", 0.7689, 0.0906, 0.143], ["Mg", 0.5477, 0.8799, 0.9819], ["Al", 0.9018, 0.5024, 0.3751], ["Mg", 0.9753, 0.7802, 0.372], ["O", 0.0008, 0.0319, 0.7033], ["O", 0.4613, 0.8101, 0.1071], ["Mg", 0.2836, 0.2992, 0.715], ["Al", 0.3376, 0.239, 0.0448], ["Al", 0.5398, 0.1458, 0.8767], ["O", 0.0085, 0.6095, 0.4022], ["Al", 0.6238, 0.6149, 0.9409], ["Al", 0.7445, 0.2005, 0.5146], ["Mg", 0.4967, 0.6682, 0.5862], ["O", 0.3608, 0.8569, 0.9056], ["O", 0.2432, 0.8559, 0.0868], ["Mg", 0.0071, 0.1785, 0.6343], ["O", 0.4999, 0.8615, 0.6837], ["Mg", 0.4982, 0.2009, 0.6254], ["O", 0.5081, 0.0811, 0.7485], ["O", 0.5213, 0.0132, 0.5122], ["O", 0.243, 0.4643, 0.776], ["Al", 0.7489, 0.0205, 0.0068], ["Al", 0.7775, 0.6969, 0.2757], ["O", 0.2146, 0.3574, 0.5586], ["O", 0.6017, 0.2625, 0.5029], ["O", 0.5747, 0.0517, 0.9942], ["Al", 0.5352, 0.7048, 0.1805], ["Al", 0.7182, 0.1933, 0.247], ["O", 0.9169, 0.8341, 0.8061], ["Al", 0.7391, 0.5401, 0.596], ["Al", 0.1073, 0.5385, 0.7532], ["O", 0.3774, 0.6679, 0.7242], ["O", 0.81, 0.6684, 0.6327], ["O", 0.8905, 0.2465, 0.5259], ["O", 0.6562, 0.3861, 0.1086], ["O", 0.8615, 0.8096, 0.2118], ["O", 0.172, 0.6025, 0.5906], ["Mg", 0.9576, 0.2402, 0.368], ["Mg", 0.1483, 0.9574, 0.4923], ["O", 0.0266, 0.8317, 0.5252], ["Mg", 0.5551, 0.8813, 0.4056], ["O", 0.1066, 0.5145, 0.1296], ["Al", 0.767, 0.1923, 0.7781], ["Al", 0.1714, 0.8882, 0.2193], ["O", 0.2088, 0.3127, 0.0058], ["Mg", 0.1305, 0.4745, 0.4634], ["Mg", 0.9891, 0.5625, 0.0217], ["Mg", 0.1656, 0.028, 0.7297], ["O", 0.4449, 0.3617, 0.6673], ["Al", 0.4156, 0.2796, 0.2644], ["O", 0.4049, 0.5588, 0.4982], ["O", 0.3328, 0.1549, 0.6084], ["Al", 0.7924, 0.4161, 0.1587], ["Al", 0.9713, 0.8524, 0.1149], ["O", 0.818, 0.3047, 0.2584], ["Al", 0.2451, 0.2191, 0.5027], ["Mg", 0.8638, 0.5713, 0.7848], ["Al", 0.3763, 0.533, 0.356], ["O", 0.4679, 0.4079, 0.3369], ["O", 0.6007, 0.7538, 0.4958], ["O", 0.3557, 0.1543, 0.17], ["O", 0.8997, 0.9555, 0.0172], ["Mg", 0.5679, 0.1144, 0.3933], ["Mg", 0.9699, 0.1024, 0.1155], ["O", 0.3911, 0.3691, 0.1303], ["Mg", 0.2262, 0.7449, 0.6625], ["O", 0.3127, 0.228, 0.3682], ["O", 0.8196, 0.7305, 0.4139], ["O", 0.5972, 0.6055, 0.0887], ["O", 0.9092, 0.4084, 0.0646], ["O", 0.0873, 0.7677, 0.2436], ["Mg", 0.7126, 0.912, 0.2045], ["O", 0.9883, 0.5127, 0.6557], ["O", 0.1257, 0.9257, 0.8768], ["O", 0.992, 0.7422, 0.0063], ["Al", 0.4457, 0.7842, 0.793], ["O", 0.0058, 0.4986, 0.8693], ["O", 0.117, 0.1344, 0.4972], ["Al", 0.7428, 0.77, 0.5375], ["Mg", 0.3988, 0.991, 0.628], ["Mg", 0.8186, 0.7919, 0.9376], ["O", 0.2583, 0.0963, 0.9727], ["O", 0.7714, 0.6322, 0.914], ["Mg", 0.8889, 0.3808, 0.6307], ["Mg", 0.95, 0.0248, 0.866], ["O", 0.899, 0.2658, 0.7623], ["O", 0.321, 0.6131, 0.9977], ["O", 0.4471, 0.2444, 0.9429]]}, "structure_after_r2scan": {"lattice_angstrom": [[11.704, -0.019, 0.277], [-0.019, 11.471, -0.159], [0.277, -0.159, 11.905]], "sites_fractional": [["Mg", 0.5901, 0.424, 0.7367], ["O", 0.6984, 0.8788, 0.0217], ["Mg", 0.6274, 0.9796, 0.6447], ["Mg", 0.5745, 0.3596, 0.9719], ["O", 0.0124, 0.1795, 0.9656], ["O", 0.7174, 0.1411, 0.6453], ["Al", 0.0453, 0.7961, 0.8669], ["O", 0.0091, 0.4023, 0.3383], ["O", 0.2365, 0.5119, 0.3436], ["O", 0.6396, 0.7606, 0.2606], ["Mg", 0.521, 0.4194, 0.5047], ["Mg", 0.3102, 0.5028, 0.6203], ["Al", 0.1596, 0.198, 0.936], ["O", 0.5676, 0.979, 0.2733], ["O", 0.0561, 0.1955, 0.2265], ["O", 0.1819, 0.1919, 0.7923], ["Mg", 0.2075, 0.1285, 0.278], ["Al", 0.3433, 0.7575, 0.0323], ["O", 0.5952, 0.5372, 0.6063], ["O", 0.2487, 0.9121, 0.6295], ["Mg", 0.0518, 0.3601, 0.1695], ["Mg", 0.369, 0.5422, 0.8494], ["Mg", 0.5302, 0.475, 0.1839], ["O", 0.7849, 0.0818, 0.8695], ["Mg", 0.9529, 0.3329, 0.9073], ["Mg", 0.2678, 0.4767, 0.0858], ["Al", 0.2409, 0.9472, 0.9665], ["O", 0.8174, 0.55, 0.2539], ["O", 0.4386, 0.62, 0.2543], ["O", 0.772, 0.908, 0.5981], ["Mg", 0.5053, 0.0717, 0.1577], ["Mg", 0.1185, 0.5943, 0.2768], ["O", 0.0478, 0.958, 0.1609], ["O", 0.2081, 0.9659, 0.3307], ["Mg", 0.9213, 0.897, 0.6562], ["O", 0.6412, 0.2631, 0.8405], ["O", 0.5586, 0.2101, 0.2535], ["O", 0.5362, 0.4959, 0.881], ["O", 0.5485, 0.7392, 0.8825], ["Mg", 0.0034, 0.655, 0.5791], ["O", 0.7381, 0.126, 0.3766], ["O", 0.7589, 0.4521, 0.7126], ["O", 0.8101, 0.464, 0.4869], ["O", 0.1188, 0.6916, 0.7876], ["O", 0.7536, 0.0891, 0.1393], ["Mg", 0.5442, 0.8828, 0.9769], ["Al", 0.9006, 0.5035, 0.3754], ["Mg", 0.9892, 0.7748, 0.3893], ["O", 0.0032, 0.0333, 0.707], ["O", 0.459, 0.814, 0.1049], ["Mg", 0.2835, 0.2998, 0.7148], ["Al", 0.3389, 0.238, 0.0544], ["Al", 0.5355, 0.1479, 0.8759], ["O", 0.0065, 0.6051, 0.4178], ["Al", 0.6155, 0.6159, 0.937], ["Al", 0.7404, 0.1976, 0.5099], ["Mg", 0.5028, 0.6779, 0.5886], ["O", 0.36, 0.8575, 0.9078], ["O", 0.2358, 0.8555, 0.086], ["Mg", 0.9943, 0.1659, 0.6181], ["O", 0.4976, 0.854, 0.6803], ["Mg", 0.4999, 0.2034, 0.6288], ["O", 0.506, 0.0816, 0.7484], ["O", 0.5285, 0.0071, 0.5119], ["O", 0.2396, 0.4632, 0.7758], ["Al", 0.7447, 0.0258, 0.0009], ["Al", 0.7778, 0.7028, 0.2705], ["O", 0.2165, 0.3559, 0.5623], ["O", 0.6005, 0.2629, 0.5034], ["O", 0.5716, 0.0559, 0.9901], ["Al", 0.53, 0.7096, 0.1784], ["Al", 0.7124, 0.1928, 0.2464], ["O", 0.9174, 0.8338, 0.8088], ["Al", 0.7411, 0.5434, 0.5964], ["Al", 0.1069, 0.5356, 0.7519], ["O", 0.3742, 0.6644, 0.7278], ["O", 0.8192, 0.6725, 0.6147], ["O", 0.8888, 0.2405, 0.5149], ["O", 0.661, 0.389, 0.1062], ["O", 0.8457, 0.8044, 0.1829], ["O", 0.1717, 0.5976, 0.5954], ["Mg", 0.9427, 0.2468, 0.3516], ["Mg", 0.1551, 0.9521, 0.4937], ["O", 0.0325, 0.8287, 0.5374], ["Mg", 0.5649, 0.8738, 0.399], ["O", 0.1133, 0.5172, 0.1327], ["Al", 0.7652, 0.1936, 0.7745], ["Al", 0.1595, 0.8826, 0.2195], ["O", 0.2101, 0.3141, 0.0244], ["Mg", 0.1334, 0.4721, 0.4709], ["Mg", 0.0054, 0.5624, 0.0234], ["Mg", 0.1669, 0.0325, 0.7266], ["O", 0.4436, 0.3674, 0.6688], ["Al", 0.4164, 0.2815, 0.2688], ["O", 0.4081, 0.568, 0.5009], ["O", 0.3392, 0.1543, 0.6056], ["Al", 0.7956, 0.4173, 0.1575], ["Al", 0.9564, 0.858, 0.0994], ["O", 0.8143, 0.3039, 0.2525], ["Al", 0.2499, 0.215, 0.5072], ["Mg", 0.8654, 0.553, 0.7932], ["Al", 0.3779, 0.5378, 0.3624], ["O", 0.4708, 0.4117, 0.3407], ["O", 0.6133, 0.7541, 0.4937], ["O", 0.3581, 0.1552, 0.1745], ["O", 0.8982, 0.9671, 0.0129], ["Mg", 0.5612, 0.1131, 0.3937], ["Mg", 0.9752, 0.1008, 0.1125], ["O", 0.3943, 0.371, 0.1395], ["Mg", 0.2272, 0.7433, 0.6639], ["O", 0.3143, 0.2254, 0.3719], ["O", 0.8263, 0.7557, 0.3975], ["O", 0.5884, 0.6076, 0.0825], ["O", 0.9162, 0.4093, 0.0649], ["O", 0.0939, 0.7568, 0.2614], ["Mg", 0.7059, 0.912, 0.1919], ["O", 0.9865, 0.507, 0.6624], ["O", 0.1268, 0.9289, 0.8774], ["O", 0.9912, 0.7424, 0.0001], ["Al", 0.4432, 0.7823, 0.7937], ["O", 0.0071, 0.4952, 0.871], ["O", 0.1257, 0.1258, 0.5108], ["Al", 0.7531, 0.7768, 0.529], ["Mg", 0.4017, 0.9878, 0.6269], ["Mg", 0.8122, 0.7855, 0.9316], ["O", 0.2571, 0.0957, 0.9889], ["O", 0.7626, 0.6272, 0.9058], ["Mg", 0.8865, 0.3771, 0.6244], ["Mg", 0.9522, 0.0338, 0.8662], ["O", 0.8991, 0.266, 0.756], ["O", 0.324, 0.6123, 0.9985], ["O", 0.4446, 0.2486, 0.947]]}, "run_times": ["r²SCAN and HSE06 on the channel in our DFT code, 2 runs (3 to 12 atoms): 8 to 30 s each on 16 vCPUs (AMD EPYC, Intel Xeon).", "melt, quench and vibrations of the glass with PET-MAD, 6 runs (132 atoms): 1,480 to 3,333 s each on 4 vCPUs (AMD EPYC, Intel Xeon).", "r²SCAN relaxation of the glass in our DFT code, 6 runs (132 atoms): 103 to 296 s each on 16 vCPUs (AMD EPYC).", "levels of the glass in our DFT code, once with HSE06 and twice with dielectric-dependent PBE0, 6 runs (132 atoms): 271 to 443 s each on 16 vCPUs (AMD EPYC).", "melt and quench of the film with PET-MAD, 16 runs (155 atoms): 2,309 to 3,369 s each on 4 vCPUs (AMD EPYC).", "relaxation of the sheet on the film with PET-MAD and D3, 16 runs (191 atoms): 580 to 854 s each on 4 vCPUs (AMD EPYC).", "r²SCAN+rVV10 relaxation of the stack in our DFT code, 16 runs (191 atoms): 63 to 221 s each on 16 vCPUs (AMD EPYC, Intel Xeon)."]}